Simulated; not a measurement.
{"formula": "Ni3(BO3)2", "space_group": "Pnnm", "property": "relaxed structure and ground state", "method": {"name": "PBEsol", "program": "dft", "in_general": "The crystal is relaxed with density functional theory in a plane-wave PAW code, using PBEsol, a GGA functional, with spin. DFT starts from a learned potential's guess (PET-MAD or PET-OMat) where that lies near the starting structure, and from the starting structure too where the guess goes far. A few collinear magnetic orders are tried wherever a moment survives, and the relaxation keeps the starting symmetry unless such an order lowers it. All this is at 0 K, for perfectly ordered crystals, without zero-point energy, spin–orbit coupling, a Hubbard U or long-range dispersion forces."}, "values": {"volume_Å3_per_atom": 8.86, "density_g_per_cm3": 5.01, "formation_energy_eV_per_atom": -1.436, "band_gap_eV": 0.9, "least_direct_gap_eV": 0.94, "magnetic_order": "antiferromagnetic", "net_spin_moment_μB_per_formula_unit": 0.0, "largest_atomic_spin_moment_μB": 1.51}, "structure": {"cell": {"a": 4.413, "b": 5.365, "c": 8.23}, "sites": [["Ni", "2a", 0, 0, 0], ["Ni", "4f", 0, 0.5, 0.1833], ["B", "4g", 0.4584, 0.2537, 0], ["O", "4g", 0.2419, 0.6747, 0], ["O", "8h", 0.2028, 0.7004, 0.3579]], "relaxed_in": "PBEsol", "starting_structure": "a measured one from the Crystallography Open Database", "before_relaxation": {"space_group": "Pnnm", "cell": {"a": 4.459, "b": 5.396, "c": 8.297}, "sites": [["Ni", "2a", 0, 0, 0], ["Ni", "4f", 0, 0.5, 0.1843], ["B", "4g", 0.4561, 0.2551, 0], ["O", "4g", 0.2489, 0.6757, 0], ["O", "8h", 0.2012, 0.7011, 0.3601]]}}, "measured": ["Measured at an unlisted temperature: a = 4.459 Å, b = 5.396 Å and c = 8.297 Å (Zeitschrift für Kristallographie 166, 129, 1984; COD 9011451). The relaxed volume is 2.4% smaller. In the measured cell, the relaxed fractional coordinates put every atom within 0.04 Å of its measured place."], "notes_on_the_results": {"notes": ["Relaxed Ni₃(BO₃)₂: space group Pnnm, 22 atoms in the primitive cell, 8.86 Å³ per atom, 5.01 g/cm³", "Neighbours: Ni1 has 6 O (2 at 2.05 and 4 at 2.06 Å) [NiO₆ octahedron, angles 69 to 111°]. Ni2 has 6 O (2 at 2.01, 2 at 2.07 and 2 at 2.10 Å) [NiO₆ octahedron, angles 82 to 104°]. B has 3 O (1 at 1.38 and 2 at 1.40 Å). O1 has 1 B at 1.38 Å and 3 Ni (1 at 2.05 and 2 at 2.07 Å). O2 has 1 B at 1.40 Å and 3 Ni (1 at 2.01, 1 at 2.06 and 1 at 2.10 Å). The shortest Ni–Ni distance is 3.02 Å.", "Formation energy: −1.436 eV per atom, from ferromagnetic fcc Ni (space group Fm-3m), α-rhombohedral B (space group R-3m) and O₂ molecules.", "Magnetism: antiferromagnetic, with no net moment. Spins are parallel out to 3.08 Å, and opposed in half of the Ni1–Ni2 pairs at 3.41 Å and in half of the Ni2–Ni2 pairs at 3.64 Å. The moments within atomic spheres, whose radii are about 0.4 of each atom's shortest bond and so grow with it, are Ni1 ±1.48; Ni2 ±1.51; O1 ±0.11; O2 ±0.13 and ±0.05 μB.", "This is the lowest state found from 27 collinear starts. On the structure relaxed from parallel spins, rougher runs with fewer k-points give the states these energies in meV per Ni, by the share of pairs that are opposed: this order (none of Ni2–Ni2 at 3.04 Å, half of Ni1–Ni2 at 3.41 Å and half of Ni2–Ni2 at 3.64 Å), −27; all of Ni2–Ni2 at 3.04 Å, half of Ni1–Ni2 at 3.41 Å and half of Ni2–Ni2 at 3.64 Å, −23; all of Ni2–Ni2 at 3.04 Å, half of Ni1–Ni2 at 3.41 Å and none of Ni2–Ni2 at 3.64 Å, −23; parallel, 0. With each relaxed and with the full k-points, this state lies 28 meV per Ni below parallel spins. The list leaves out further states, from −19.2 up.", "This order strains the crystal by up to 0.2%, which is averaged out in the structure above.", "Band gap (PBEsol): 0.90 eV, indirect. The least direct gap is 0.94 eV. That is in the zone of the magnetic cell, which is twice as large as the crystal's primitive cell and folds its bands."]}, "run_times": {"this_calculation": ["PBEsol single point, 22 runs: from 13 s (22 atoms, 72 k-points, light settings) to 74 s (22 atoms, 180 k-points, spin-polarised) on 4 vCPUs, summing to 16 min.", "PBEsol single point, 10 runs (spin-polarised): from 7 s (44 atoms, 32 k-points, light settings) to 67 s (44 atoms, 120 k-points) on 16 vCPUs, summing to 3.6 min.", "PBEsol relaxation, 2 runs (spin-polarised): 61 s (22 atoms, 108 k-points, 6 steps) and 85 s (44 atoms, 48 k-points, 5 steps) on 16 vCPUs.", "PBEsol single point with band energies, 3 runs (44 atoms, 120 k-points, spin-polarised): from 68 s (bands at 23 k-points) to 3.5 min (bands at 115 k-points) on 16 vCPUs, summing to 5.9 min.", "Together these used 4.2 vCPU-hours."]}}